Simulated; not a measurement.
{"formula": "C10H16Cl3N5Os", "space_group": "C2/c", "property": "orbital make-up of the electronic states", "method": {"name": "r²SCAN+rVV10, with Löwdin's projections of the states", "program": "our DFT code", "known_error": "In our tests on 61 crystals, our DFT code and VASP agreed within 0.05 eV on a centre and 1 point on a share nine times in ten, but another choice of orbitals often changes a share by 10 to 60% of itself, and typically moves a centre by 0.1 eV, or by 0.3 for an early metal's d and 0.7 for a metal's p."}, "notes": ["Our DFT code projects the states on free atoms' orbitals, made orthogonal by Löwdin's method, and our own script averages over energy, so counts and shares are approximate.", "A shell's centre is the mean energy of the middle 80% of its filled states, over all its element's atoms, and its marks are the means around their 10% and 90% points. Its count includes its share of the bonds, so a formally empty shell has one too.", "What a shell has below the lowest energy that is counted, as in the 2s bands of N, O and F, is left out, so its count can be short.", "Energies are from the valence-band top, and states are counted down to −12 eV. A shell may have gaps between its marks, so its centre is a mean and needn't be a level. Weight in a distant band can pull a mark far out, and the centre too.", "The shares of the highest filled and the lowest empty state are means over any states that are degenerate with them. Those within 0.3 eV can differ, since a flatter band nearby can outweigh that state.", "The rest of the states lies in shells that aren't named, such as most elements' outer s, or in no orbital, as between the atoms. Most metals' empty p shells aren't projected on, so their neighbours' counts and shares take in part of that weight.", "These states are calculated without spin–orbit coupling, which would split Os 5d.", "The remaining notes are on the crystal's structure and ground state.", "In a crystal of molecules, the gap in r²SCAN+rVV10 was typically 35 to 45% narrower than by G₀W₀ in our tests."], "structure": {"cell": {"a": 10.058, "b": 14.568, "c": 10.033, "beta": 91.77}, "sites": [["Os", "4e", 0, 0.158, 0.25], ["C", "8f", 0.118, 0.3447, 0.5489], ["C", "8f", 0.1372, 0.4798, 0.3799], ["C", "8f", 0.1848, 0.2322, 0.7382], ["C", "8f", 0.1827, 0.4165, 0.4874], ["C", "8f", 0.2066, 0.3096, 0.6461], ["N", "4e", 0, 0.2704, 0.25], ["N", "8f", 0.1792, 0.1423, 0.3569], ["N", "8f", 0.1953, 0.0789, 0.4549], ["H", "8f", 0.0194, 0.3192, 0.5251], ["H", "8f", 0.0339, 0.4648, 0.353], ["H", "8f", 0.1048, 0.1887, 0.699], ["H", "8f", 0.1228, 0.0319, 0.4702], ["H", "8f", 0.1454, 0.4487, 0.9114], ["H", "8f", 0.1585, 0.2567, 0.8368], ["H", "8f", 0.1979, 0.4726, 0.2918], ["H", "8f", 0.2259, 0.3096, 0.2476], ["Cl", "4e", 0, 0.9841, 0.25], ["Cl", "8f", 0.1089, 0.1407, 0.0458]], "relaxed_in": "r²SCAN+rVV10", "starting_structure": "a measured one from the Crystallography Open Database"}, "values": {"filled_shells": {"Os 5d": {"electrons_per_atom": 5.6, "centre_eV": -4.1, "lower_mark_eV": -6.3, "upper_mark_eV": -0.1}, "C 2p": {"electrons_per_atom": 2.8, "centre_eV": -4.84, "lower_mark_eV": -8.3, "upper_mark_eV": -1.4}, "N 2p": {"electrons_per_atom": 3.3, "centre_eV": -5.46, "lower_mark_eV": -10.0, "upper_mark_eV": -1.2}, "H 1s": {"electrons_per_atom": 0.6, "centre_eV": -5.38, "lower_mark_eV": -9.3, "upper_mark_eV": -3.2}, "Cl 3p": {"electrons_per_atom": 5.5, "centre_eV": -2.08, "lower_mark_eV": -4.4, "upper_mark_eV": -0.8}}, "shares_within_0.3_eV_of_the_valence_band_top_percent": {"Os 5d": 46, "Cl 3p": 30, "C 2p": 14, "N 2p": 8, "H 1s": 2, "the rest": 1}, "shares_within_0.3_eV_of_the_conduction_band_bottom_percent": {"N 2p": 47, "Os 5d": 41, "Cl 3p": 5, "C 2p": 3, "H 1s": 1, "the rest": 3}, "shares_of_the_highest_filled_state_percent": {"Os 5d": 45, "Cl 3p": 29, "C 2p": 15, "N 2p": 9, "H 1s": 2, "the rest": 1}, "shares_of_the_lowest_empty_state_percent": {"N 2p": 46, "Os 5d": 42, "Cl 3p": 7, "C 2p": 1, "H 1s": 1, "the rest": 4}}, "ground_state": {"method": "r²SCAN+rVV10", "program": "our DFT code", "energy_above_hull_meV_per_atom": 255, "magnetic_order": "none"}, "run_times": {"this_property": ["Our DFT code, r²SCAN+rVV10 single point with density of states (70 atoms, 3×3×3 k-mesh, 294-point k-mesh for the density of states): 3.9 min on 16 vCPUs (Intel Xeon)."]}}